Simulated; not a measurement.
{"step": "Ge–H + H₂O → Ge–OH + H₂", "site": "a dangling bond on Ge, backed by two Si and one Ge", "place": "0.9 Å into the Si₀.₅Ge₀.₅ from interface 1, relaxed Si₀.₅Ge₀.₅(001) under SiO₂", "stack": "SiO₂ on relaxed Si₀.₅Ge₀.₅(001)", "series": ["a molecule that takes the H off one passivated site (at H106, a dangling bond on Ge, backed by two Si and one Ge) in a stack of SiO₂ on relaxed Si₀.₅Ge₀.₅(001), by the molecule", "the step X–H + H₂O → X–OH + H₂ (X is the site's own atom), at the dangling bonds in a stack of SiO₂ on relaxed Si₀.₅Ge₀.₅(001)", "X–H + H₂O → X–OH + H₂ (X is the site's own atom), at the dangling bond that H106 leaves in a stack of SiO₂ on relaxed Si₀.₇₅Ge₀.₂₅(001), and in stacks of the same bonding, by the channel's share of Ge"], "model": "The clean cell has 212 atoms and is 11.1 × 11.1 Å in the plane. It repeats 18 Å of Si₀.₅Ge₀.₅ and 12 Å of amorphous SiO₂, with no vacuum. In the plane the Si₀.₅Ge₀.₅ has r²SCAN's lattice constant (a = 5.550 Å). The alloy is ordered, but its atoms that bond to the film's anions are all Si, and those that bear H are Ge. Its band edges are those of a 16-atom cell, which in r²SCAN lay within 0.06 eV (about 10% of the gap) of the mean of six random 64-atom ones. The film is one small, fully bonded network of about 2.2 g/cm³, which stands in for the glass. The channel's atoms with one, two and three bonds to O number 5, 2 and 1 at interface 1, and 4, 3 and 2 at interface 2. The cell is one of 48 networks that were annealed by switching bonds under a model of springs, with four H atoms on chosen sorts of site. The learned potential PET-MAD relaxed the lowest, and r²SCAN chose among eight for a low energy, a clean gap, a small field in the channel and a usual density. The cell was aged until 47 anneals and pushes with PET-MAD proposed nothing that r²SCAN put 0.01 eV lower. r²SCAN then relaxed its atoms and its period. A real interface has many local structures, and this is only one.", "method": "Plane-wave PAW DFT in our DFT code, with waves that fade out about a cutoff of 510 eV and end at 561, the one k-point (¼, ¼, ¼) and 0.01 eV of Gaussian smearing. A model of springs sketched routes for this step, with its possible partners and the sides from which they meet. A learned potential followed those, and proposed 4 routes. The meta-GGA r²SCAN took a single point at each one's top, and relaxed the ends of each, with all atoms free in a fixed lattice. It ran a climbing-image nudged elastic band of five inner images on 2 of them, and the one with about the lowest top is given, with a preference for the named bonds and for low ends. The screened hybrid HSE06 then relaxed that route's ends and band again. The values in the double range-separated hybrid HISS are single points on HSE06's structures. The values in r²SCAN+rVV10 and the GGA RPBE are single points on r²SCAN's structures. The periodic images of each stage's fitted dipole are removed by this study's own model of layered dielectrics. Every functional's start, top and end were solved with a search for lower electronic states. This is one step at one site of one model, and another mechanism can be lower. The energies have no vibrations, tunnelling or temperature.", "known_errors": "Against 10 measured activation energies of H₂'s reaction with dangling bonds and of the H's loss, with zero-point terms, HSE06 was 0.35 eV off on average (16% of their size). That missed our marks, but beat predicting no change between like cases. The others' mean misses were: HISS 0.36 eV (17%), r²SCAN 0.39 eV (18%). At the Si and Ge of a channel, its barriers counted from H₂ in the gas were on average 0.33 eV too low (21%), and its energies to free an H atom 0.48 eV too high (18%). Some of the measured barriers count from H₂ dissolved in the oxide, which could move that first error by 0.1 eV (6%) either way. Those are all in Si, SiGe, SiC or SiO₂, and no other material's, passivant's or step's energy was checked. In 162 cases drawn at random, a wider search from another seed found a top over 0.1 eV lower in r²SCAN for 11, by up to 1.05 eV (65% of its barrier). In 124 cases, VASP's r²SCAN barrier on the same structures differed by 0.01 eV on average (0.9%).", "conventions": "The reaction energy is the end's less the start's. Each is this route's own local minimum, with the reactants or the products side by side, and their lowest form can lie well under it. Atoms keep their numbers in the clean stack, but for added ones and the site's own H, which follow those, and z runs across the layers. Each near atom is given in one periodic image, so a bond may cross the cell's edge. An IAO charge is an atom's charge in our DFT code's intrinsic atomic orbitals.", "bonds_in_HSE06": {"broken": ["Ge102–H213", "O214–H216"], "formed": ["Ge102–O214", "H213–H216"]}, "barrier_eV": {"HSE06": 2.19, "HISS": 2.4, "r²SCAN": 2.2, "r²SCAN+rVV10": 2.18, "RPBE": 2.14}, "reverse_barrier_eV": {"HSE06": 0.88, "HISS": 1.02, "r²SCAN": 0.89, "r²SCAN+rVV10": 0.87, "RPBE": 0.84}, "reaction_energy_eV": {"HSE06": 1.31, "HISS": 1.38, "r²SCAN": 1.31, "r²SCAN+rVV10": 1.31, "RPBE": 1.3}, "eV over the neutral passivated site alone and H₂O in the gas": {"start": {"HSE06": -0.12, "HISS": -0.17, "r²SCAN": -0.32, "r²SCAN+rVV10": -0.52, "RPBE": 0.2}, "top": {"HSE06": 2.08, "HISS": 2.23, "r²SCAN": 1.87, "r²SCAN+rVV10": 1.66, "RPBE": 2.34}, "end": {"HSE06": 1.19, "HISS": 1.21, "r²SCAN": 0.99, "r²SCAN+rVV10": 0.79, "RPBE": 1.5}}, "agreement_of_the_functionals": {"spread_of_the_barrier": "0.26 eV, or 12% of HSE06's barrier", "all_give_the_reaction_energy_one_sign": true}, "paths": {"HSE06": {"distance_along_it_angstrom": [0.0, 1.25, 2.63, 4.08, 5.47, 6.98, 8.34], "uncorrected_energy_eV": [0.0, 0.1, 0.2, 0.55, 1.17, 2.19, 1.31], "lengths_angstrom": {"Ge102–H213": [1.54, 1.54, 1.54, 1.54, 1.56, 2.19, 2.52], "Ge102–O214": [4.51, 4.05, 3.57, 3.05, 2.67, 1.98, 1.8], "H213–H216": [2.78, 2.36, 2.48, 2.19, 1.79, 1.19, 0.75], "O214–H216": [0.96, 0.96, 0.96, 0.96, 0.96, 1.08, 1.93]}}, "r²SCAN": {"distance_along_it_angstrom": [0.0, 1.45, 3.01, 4.7, 6.25, 7.21, 8.17], "uncorrected_energy_eV": [0.0, 0.13, 0.33, 1.03, 2.2, 1.39, 1.31], "lengths_angstrom": {"Ge102–H213": [1.54, 1.54, 1.54, 1.55, 2.12, 2.61, 2.54], "Ge102–O214": [4.52, 3.95, 3.31, 2.78, 2.01, 1.82, 1.81], "H213–H216": [2.75, 2.32, 2.25, 1.81, 1.12, 0.75, 0.75], "O214–H216": [0.96, 0.96, 0.96, 0.97, 1.12, 1.81, 1.92]}}}, "hydrogen's_vibrations_in_r²SCAN": {"moving_atoms_with_all_others_held": ["H213", "H216"], "harmonic_modes_per_cm": {"start": [273, 582, 641, 1112, 2042, 3725], "top": ["923i", 432, 610, 1266, 1397, 1739], "end": [383, 442, 608, 666, 725, 4188]}, "zero_point_energy_to_add_eV": {"barrier": {"H": -0.182, "D": -0.129}, "reverse_barrier": {"H": -0.097, "D": -0.069}, "reaction_energy": {"H": -0.084, "D": -0.06}}}, "rates": {"about": "Estimates as (kT/h) exp(−barrier/kT), with any zero-point term above, and with no entropy or tunnelling. They are for atoms that already lie as at that end, so the supply of a reactant isn't in them. A barrier under 0.15 eV has none, nor has a path with no top between its ends, or an end that is held or that lies over a dip. The isotope ratio is from the harmonic partition functions of the modes above. An error of 0.1 eV is a factor of 18 at 125 °C, and of 6 at 400 °C.", "forward at 125 °C": {"log10_per_second": {"HSE06": -12.5, "HISS": -15.2, "r²SCAN": -12.6, "r²SCAN+rVV10": -12.4, "RPBE": -11.9}, "spread_in_decades": 3.3, "rate_over_that_with_D_for_every_moving_H": 5.5}, "forward at 400 °C": {"log10_per_second": {"HSE06": -1.9, "HISS": -3.5, "r²SCAN": -2.0, "r²SCAN+rVV10": -1.8, "RPBE": -1.5}, "spread_in_decades": 2.0, "rate_over_that_with_D_for_every_moving_H": 2.9}, "reverse at 125 °C": {"log10_per_second": {"HSE06": 3.0, "HISS": 1.2, "r²SCAN": 2.9, "r²SCAN+rVV10": 3.1, "RPBE": 3.5}, "spread_in_decades": 2.3, "rate_over_that_with_D_for_every_moving_H": 3.2}, "reverse at 400 °C": {"log10_per_second": {"HSE06": 7.3, "HISS": 6.2, "r²SCAN": 7.2, "r²SCAN+rVV10": 7.4, "RPBE": 7.6}, "spread_in_decades": 1.4, "rate_over_that_with_D_for_every_moving_H": 2.4}}, "electrons_in_HSE06": {"gap of Si₀.₅Ge₀.₅, eV": 0.93, "start": {"iao_charges": {"H213": -0.05, "O214": -0.77, "H215": 0.4, "H216": 0.4, "Ge102": -0.06}}, "top": {"iao_charges": {"H213": -0.32, "O214": -0.67, "H215": 0.41, "H216": 0.3, "Ge102": 0.25}}, "end": {"iao_charges": {"H213": -0.05, "O214": -0.79, "H215": 0.39, "H216": 0.06, "Ge102": 0.35}}}, "ends_in_HSE06": {"start": [{"atom": "H213", "bonds_angstrom": {"Ge102": 1.538}}, {"atom": "O214", "bonds_angstrom": {"H216": 0.958, "H215": 0.962}, "bond_angles_degrees": [106.0]}, {"atom": "H215", "bonds_angstrom": {"O214": 0.962}}, {"atom": "H216", "bonds_angstrom": {"O214": 0.958}}, {"atom": "Ge102", "bonds_angstrom": {"H213": 1.538, "Si105": 2.399, "Si94": 2.409, "Ge91": 2.479}, "bond_angles_degrees": [105.6, 105.9, 106.4, 107.0, 114.9, 116.4]}], "end": [{"atom": "H213", "bonds_angstrom": {"H216": 0.753}}, {"atom": "O214", "bonds_angstrom": {"H215": 0.959, "Ge102": 1.801}, "bond_angles_degrees": [112.6]}, {"atom": "H215", "bonds_angstrom": {"O214": 0.959}}, {"atom": "H216", "bonds_angstrom": {"H213": 0.753}}, {"atom": "Ge102", "bonds_angstrom": {"O214": 1.801, "Si105": 2.391, "Si94": 2.437, "Ge91": 2.531}, "bond_angles_degrees": [102.5, 105.2, 107.1, 107.7, 113.4, 121.1]}]}, "near_atoms_in_HSE06_angstrom": {"start": {"H216": [-0.03, 0.61, 3.02], "O214": [0.02, 0.21, 3.89], "H213": [-0.32, 0.42, 0.27], "H215": [-0.11, 0.92, 4.52], "Ge102": [-1.3, 1.5, -0.22], "Si97": [2.0, -1.81, -0.57], "O195": [1.81, -1.91, 1.09], "O155": [2.31, 0.38, 1.95], "Ge89": [0.07, -2.55, -1.76], "Si90": [2.81, 0.21, -1.64], "O158": [0.88, 2.5, 1.92], "Si94": [-2.8, 0.37, -1.73], "O212": [-2.75, -1.73, 0.54], "Ge91": [0.03, 3.09, -1.57], "Ge86": [-1.41, -1.09, -3.06], "Si81": [1.44, 1.66, -2.96], "Si117": [2.88, -1.11, 2.01], "O178": [-1.32, -1.98, 2.78], "Si133": [2.4, 1.95, 2.0], "Si141": [-2.22, -2.75, 1.67], "Si105": [-2.33, 2.79, 1.53], "Ge73": [0.01, 0.34, -4.41], "O209": [-1.27, 3.89, 2.09], "O150": [-3.04, 2.09, 2.81], "Si127": [-0.74, -2.3, 4.27], "O143": [-3.46, 3.56, 0.69], "O198": [0.84, -2.35, 4.6], "O205": [-1.55, -1.51, 5.42], "O174": [-0.15, 2.68, 5.73], "O204": [-1.26, 0.69, 6.76], "Si142": [-1.95, -0.74, 6.76], "Si130": [-1.06, 2.25, 7.01]}, "top, those over 0.1 Å from the start": {"H216": [0.0, 0.0, 0.0], "O214": [-0.58, 0.2, 0.89], "H213": [0.16, 0.31, -1.14], "H215": [0.01, 0.54, 1.58], "Ge102": [-1.39, 1.59, -0.26], "O155": [2.15, 0.36, 2.1], "O205": [-1.42, -1.41, 5.37], "O204": [-1.35, 0.78, 6.72]}, "end, those over 0.1 Å from the start": {"H216": [0.24, 0.03, -1.1], "O214": [-0.5, 0.22, 0.67], "H213": [0.06, 0.32, -1.77], "H215": [-0.11, 0.48, 1.5], "Ge102": [-1.41, 1.55, -0.13], "O155": [2.16, 0.36, 2.14], "O158": [0.82, 2.54, 2.0], "Si133": [2.32, 1.93, 2.08], "Si105": [-2.37, 2.9, 1.6], "O209": [-1.3, 4.01, 2.1], "O150": [-3.04, 2.22, 2.92], "O143": [-3.53, 3.63, 0.76], "O205": [-1.41, -1.39, 5.36], "O204": [-1.36, 0.79, 6.71]}}, "other_routes_in_r²SCAN": ["Its top lies 0.01 eV over the given one's."], "run_times": ["r²SCAN relaxation in our DFT code (212 atoms): 49 s on 16 vCPUs (AMD EPYC).", "r²SCAN single point with a search for lower states in our DFT code (212 atoms): 142 s on 16 vCPUs (AMD EPYC).", "sketches of the reaction's routes from a model of springs: 4 s on 2 vCPUs (AMD EPYC).", "searches for saddles and their ends with a learned potential, and not DFT (215 atoms): 72 s on one shared H100.", "r²SCAN single point in our DFT code, 4 runs (215 atoms): 38 to 66 s each on 16 vCPUs (AMD EPYC, AMD EPYC 9755, Intel Xeon 6975P-C).", "r²SCAN relaxation of a reaction's end in our DFT code, 8 runs (215 atoms): 128 to 514 s each on 16 vCPUs (AMD EPYC, AMD EPYC 9755, Intel Xeon, Intel Xeon 6975P-C).", "r²SCAN elastic band in our DFT code, 2 runs (215 atoms): 1,068 to 1,180 s each on 16 vCPUs (AMD EPYC).", "r²SCAN single point with a search for lower states in our DFT code, 3 runs (215 atoms): 11 to 12 s each on one H100.", "HSE06 relaxation in our DFT code (212 atoms): 384 s on 16 vCPUs (AMD EPYC).", "HSE06 single point with a search for lower states in our DFT code, 4 runs (212 to 215 atoms): 33 to 36 s each on one H100.", "HSE06 relaxation of a reaction's end in our DFT code, 2 runs (215 atoms): 15 s each on one H100.", "HSE06 elastic band in our DFT code (215 atoms): 122 s on one H100.", "HISS single point with a search for lower states in our DFT code, 3 runs (215 atoms): 47 s each on one H100.", "HISS single point with a search for lower states in our DFT code (212 atoms): 56 s on one H200.", "RPBE single point with a search for lower states in our DFT code, 3 runs (215 atoms): 10 s each on one H100.", "RPBE single point with a search for lower states in our DFT code (212 atoms): 116 s on 16 vCPUs (Intel Xeon).", "r²SCAN+rVV10 single point with a search for lower states in our DFT code, 3 runs (215 atoms): 11 s each on one H100.", "r²SCAN+rVV10 single point with a search for lower states in our DFT code (212 atoms): 106 s on 16 vCPUs (AMD EPYC).", "r²SCAN displacements of hydrogen in our DFT code, 3 runs (215 atoms): 494 to 571 s each on 16 vCPUs (AMD EPYC 9755, Intel Xeon 6975P-C)."]}